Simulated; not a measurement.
{"formula": "Li2B3O4F3", "space_group": "P2_12_12_1", "property": "infrared spectrum", "method": {"name": "r²SCAN, from the harmonic vibrations at Γ and the Born charges", "program": "dft", "known_error": "In our tests of r²SCAN on 200 measured infrared and Raman lines of 41 crystals, half of the frequencies were within 1.6% and nine in ten within 7%, soft ones worst, but no intensity was compared with a measurement."}, "notes": ["By symmetry, the optical modes are 36A, seen in Raman spectra alone; and 35B1 + 35B2 + 35B3, seen in both Raman and infrared spectra.", "Only a few kinds of bond are examined in naming a mode's motion, so it may also stretch others.", "The lines are at their harmonic, transverse frequencies. Stability away from Γ wasn't calculated. Intensities are areas, averaged over directions and for a mole of the formula as it's written. A relative one has the largest as 100, and is null where symmetry forbids the line. Brackets give the direction of the field that is absorbed. Only the main shares of the kinetic energy are given.", "The remaining notes are on the crystal's structure and ground state.", "The gap in r²SCAN is typically 20 to 30% too narrow, by our tests."], "structure": {"cell": {"a": 4.848, "b": 8.741, "c": 12.287}, "sites": [["Li", "4a", 0.0856, 0.1457, 0.1031], ["Li", "4a", 0.1697, 0.208, 0.5706], ["B", "4a", 0.0181, 0.921, 0.2689], ["B", "4a", 0.0877, 0.1809, 0.3401], ["B", "4a", 0.0934, 0.4684, 0.0381], ["O", "4a", 0.0296, 0.626, 0.0582], ["O", "4a", 0.0441, 0.3662, 0.1293], ["O", "4a", 0.0445, 0.8271, 0.1812], ["O", "4a", 0.0584, 0.0736, 0.2511], ["F", "4a", 0.0651, 0.9163, 0.5537], ["F", "4a", 0.126, 0.5477, 0.5046], ["F", "4a", 0.1208, 0.7915, 0.854]], "relaxed_in": "r²SCAN", "starting_structure": "a calculated one from the Materials Project"}, "values": {"infrared_active_lines": 105, "strongest_line_cm-1": 1025, "its_intensity_km_per_mol": 1392, "total_intensity_km_per_mol": 7750, "highest_polar_longitudinal_frequency_cm-1": 1492, "lines": [{"frequency_cm-1": 52, "symmetry": "A", "relative_intensity": null, "raman_active": true, "kinetic_energy": "F 47%, O 31%"}, {"frequency_cm-1": 65, "symmetry": "A", "relative_intensity": null, "raman_active": true, "kinetic_energy": "F 51%, O 34%"}, {"frequency_cm-1": 68, "symmetry": "B2 (∥ b)", "relative_intensity": 0, "raman_active": true, "kinetic_energy": "F 51%, O 36%"}, {"frequency_cm-1": 80, "symmetry": "B1 (∥ c)", "relative_intensity": 0, "raman_active": true, "kinetic_energy": "F 58%, O 23%, B 15%"}, {"frequency_cm-1": 81, "symmetry": "B2 (∥ b)", "relative_intensity": 0, "raman_active": true, "kinetic_energy": "F 58%, O 24%"}, {"frequency_cm-1": 87, "symmetry": "B3 (∥ a)", "relative_intensity": 0, "raman_active": true, "kinetic_energy": "F 66%, O 21%"}, {"frequency_cm-1": 89, "symmetry": "B3 (∥ a)", "relative_intensity": 0, "raman_active": true, "kinetic_energy": "F 66%, O 28%"}, {"frequency_cm-1": 95, "symmetry": "B1 (∥ c)", "relative_intensity": 0, "raman_active": true, "kinetic_energy": "F 46%, O 39%"}, {"frequency_cm-1": 96, "symmetry": "A", "relative_intensity": null, "raman_active": true, "kinetic_energy": "F 67%, O 24%"}, {"frequency_cm-1": 99, "symmetry": "A", "relative_intensity": null, "raman_active": true, "kinetic_energy": "O 56%, F 23%, B 17%"}, {"frequency_cm-1": 103, "symmetry": "B1 (∥ c)", "relative_intensity": 0, "raman_active": true, "kinetic_energy": "F 64%, O 26%"}, {"frequency_cm-1": 109, "symmetry": "B2 (∥ b)", "relative_intensity": 0, "raman_active": true, "kinetic_energy": "F 63%, O 31%"}, {"frequency_cm-1": 115, "symmetry": "A", "relative_intensity": null, "raman_active": true, "kinetic_energy": "F 52%, O 33%"}, {"frequency_cm-1": 116, "symmetry": "B3 (∥ a)", "relative_intensity": 0, "raman_active": true, "kinetic_energy": "O 45%, F 45%"}, {"frequency_cm-1": 122, "symmetry": "A", "relative_intensity": null, "raman_active": true, "kinetic_energy": "F 70%, O 25%"}, {"frequency_cm-1": 124, "symmetry": "B1 (∥ c)", "relative_intensity": 0, "raman_active": true, "kinetic_energy": "F 66%, O 31%"}, {"frequency_cm-1": 132, "symmetry": "B2 (∥ b)", "relative_intensity": 0, "raman_active": true, "kinetic_energy": "F 59%, O 33%"}, {"frequency_cm-1": 136, "symmetry": "B1 (∥ c)", "relative_intensity": 0, "raman_active": true, "kinetic_energy": "F 59%, O 37%"}, {"frequency_cm-1": 137, "symmetry": "B3 (∥ a)", "relative_intensity": 0, "raman_active": true, "kinetic_energy": "F 66%, O 29%"}, {"frequency_cm-1": 137, "symmetry": "A", "relative_intensity": null, "raman_active": true, "kinetic_energy": "F 48%, O 36%"}, {"frequency_cm-1": 139, "symmetry": "B2 (∥ b)", "relative_intensity": 0, "raman_active": true, "kinetic_energy": "F 55%, O 37%"}, {"frequency_cm-1": 145, "symmetry": "B2 (∥ b)", "relative_intensity": 0, "raman_active": true, "kinetic_energy": "F 49%, O 37%"}, {"frequency_cm-1": 153, "symmetry": "B3 (∥ a)", "relative_intensity": 0, "raman_active": true, "kinetic_energy": "F 55%, O 30%"}, {"frequency_cm-1": 168, "symmetry": "B1 (∥ c)", "relative_intensity": 0, "raman_active": true, "kinetic_energy": "F 66%, O 24%"}, {"frequency_cm-1": 175, "symmetry": "B3 (∥ a)", "relative_intensity": 0, "raman_active": true, "kinetic_energy": "F 64%, O 18%"}, {"frequency_cm-1": 226, "symmetry": "B2 (∥ b)", "relative_intensity": 0, "raman_active": true, "kinetic_energy": "O 40%, F 33%"}, {"frequency_cm-1": 236, "symmetry": "A", "relative_intensity": null, "raman_active": true, "kinetic_energy": "F 42%, O 32%, Li 15%"}, {"frequency_cm-1": 237, "symmetry": "B1 (∥ c)", "relative_intensity": 0, "raman_active": true, "kinetic_energy": "Li 81%"}, {"frequency_cm-1": 245, "symmetry": "B2 (∥ b)", "relative_intensity": 9, "raman_active": true, "kinetic_energy": "Li 80%"}, {"frequency_cm-1": 250, "symmetry": "A", "relative_intensity": null, "raman_active": true, "kinetic_energy": "Li 60%, F 25%"}, {"frequency_cm-1": 253, "symmetry": "B3 (∥ a)", "relative_intensity": 0, "raman_active": true, "kinetic_energy": "Li 76%, F 18%"}, {"frequency_cm-1": 273, "symmetry": "B1 (∥ c)", "relative_intensity": 0, "raman_active": true, "kinetic_energy": "F 53%, Li 24%, O 17%"}, {"frequency_cm-1": 279, "symmetry": "B3 (∥ a)", "relative_intensity": 0, "raman_active": true, "kinetic_energy": "F 57%, Li 26%"}, {"frequency_cm-1": 280, "symmetry": "A", "relative_intensity": null, "raman_active": true, "kinetic_energy": "F 55%, Li 37%"}, {"frequency_cm-1": 287, "symmetry": "B2 (∥ b)", "relative_intensity": 0, "raman_active": true, "kinetic_energy": "F 64%, O 15%"}, {"frequency_cm-1": 307, "symmetry": "A", "relative_intensity": null, "raman_active": true, "kinetic_energy": "O 34%, Li 34%, F 25%"}, {"frequency_cm-1": 307, "symmetry": "B2 (∥ b)", "relative_intensity": 2, "raman_active": true, "kinetic_energy": "Li 35%, F 32%, O 27%"}, {"frequency_cm-1": 321, "symmetry": "B1 (∥ c)", "relative_intensity": 2, "raman_active": true, "kinetic_energy": "F 47%, O 34%"}, {"frequency_cm-1": 324, "symmetry": "B3 (∥ a)", "relative_intensity": 0, "raman_active": true, "kinetic_energy": "F 45%, O 39%"}, {"frequency_cm-1": 335, "symmetry": "B3 (∥ a)", "relative_intensity": 0, "raman_active": true, "kinetic_energy": "O 49%, Li 30%"}, {"frequency_cm-1": 337, "symmetry": "B1 (∥ c)", "relative_intensity": 0, "raman_active": true, "kinetic_energy": "Li 45%, O 30%, F 18%"}, {"frequency_cm-1": 350, "symmetry": "B3 (∥ a)", "relative_intensity": 0, "raman_active": true, "kinetic_energy": "Li 44%, O 40%"}, {"frequency_cm-1": 355, "symmetry": "B2 (∥ b)", "relative_intensity": 1, "raman_active": true, "kinetic_energy": "Li 54%, F 22%, O 21%"}, {"frequency_cm-1": 359, "symmetry": "B1 (∥ c)", "relative_intensity": 0, "raman_active": true, "kinetic_energy": "O 48%, F 32%"}, {"frequency_cm-1": 359, "symmetry": "A", "relative_intensity": null, "raman_active": true, "kinetic_energy": "Li 52%, O 34%"}, {"frequency_cm-1": 364, "symmetry": "B3 (∥ a)", "relative_intensity": 5, "raman_active": true, "kinetic_energy": "Li 61%, O 20%"}, {"frequency_cm-1": 368, "symmetry": "B3 (∥ a)", "relative_intensity": 0, "raman_active": true, "kinetic_energy": "O 55%, F 25%"}, {"frequency_cm-1": 372, "symmetry": "A", "relative_intensity": null, "raman_active": true, "kinetic_energy": "Li 45%, O 29%, F 22%"}, {"frequency_cm-1": 374, "symmetry": "B2 (∥ b)", "relative_intensity": 4, "raman_active": true, "kinetic_energy": "Li 47%, O 33%, F 17%"}, {"frequency_cm-1": 376, "symmetry": "B1 (∥ c)", "relative_intensity": 4, "raman_active": true, "kinetic_energy": "Li 49%, F 25%, O 22%"}, {"frequency_cm-1": 387, "symmetry": "A", "relative_intensity": null, "raman_active": true, "kinetic_energy": "Li 47%, F 25%, O 24%"}, {"frequency_cm-1": 397, "symmetry": "B2 (∥ b)", "relative_intensity": 0, "raman_active": true, "kinetic_energy": "O 44%, F 36%"}, {"frequency_cm-1": 398, "symmetry": "A", "relative_intensity": null, "raman_active": true, "kinetic_energy": "O 53%, F 28%"}, {"frequency_cm-1": 400, "symmetry": "B1 (∥ c)", "relative_intensity": 0, "raman_active": true, "kinetic_energy": "Li 40%, O 29%, F 25%"}, {"frequency_cm-1": 401, "symmetry": "B3 (∥ a)", "relative_intensity": 7, "raman_active": true, "kinetic_energy": "Li 70%, O 17%"}, {"frequency_cm-1": 404, "symmetry": "B2 (∥ b)", "relative_intensity": 0, "raman_active": true, "kinetic_energy": "Li 38%, O 37%, F 18%"}, {"frequency_cm-1": 410, "symmetry": "B1 (∥ c)", "relative_intensity": 0, "raman_active": true, "kinetic_energy": "Li 51%, O 33%"}, {"frequency_cm-1": 422, "symmetry": "A", "relative_intensity": null, "raman_active": true, "kinetic_energy": "Li 54%, O 22%, F 17%"}, {"frequency_cm-1": 430, "symmetry": "B3 (∥ a)", "relative_intensity": 5, "raman_active": true, "kinetic_energy": "Li 53%, O 24%, F 19%"}, {"frequency_cm-1": 442, "symmetry": "A", "relative_intensity": null, "raman_active": true, "kinetic_energy": "Li 55%, O 21%, F 18%"}, {"frequency_cm-1": 443, "symmetry": "B2 (∥ b)", "relative_intensity": 1, "raman_active": true, "kinetic_energy": "Li 57%, O 25%, F 15%"}, {"frequency_cm-1": 443, "symmetry": "B1 (∥ c)", "relative_intensity": 4, "raman_active": true, "kinetic_energy": "Li 65%, O 22%"}, {"frequency_cm-1": 453, "symmetry": "B3 (∥ a)", "relative_intensity": 7, "raman_active": true, "kinetic_energy": "Li 53%, O 30%"}, {"frequency_cm-1": 459, "symmetry": "B2 (∥ b)", "relative_intensity": 2, "raman_active": true, "kinetic_energy": "Li 47%, O 36%"}, {"frequency_cm-1": 468, "symmetry": "B3 (∥ a)", "relative_intensity": 0, "raman_active": true, "kinetic_energy": "Li 60%, F 25%"}, {"frequency_cm-1": 471, "symmetry": "B1 (∥ c)", "relative_intensity": 0, "raman_active": true, "kinetic_energy": "Li 63%, O 28%"}, {"frequency_cm-1": 479, "symmetry": "A", "relative_intensity": null, "raman_active": true, "kinetic_energy": "Li 75%"}, {"frequency_cm-1": 489, "symmetry": "B2 (∥ b)", "relative_intensity": 0, "raman_active": true, "kinetic_energy": "Li 65%, F 17%"}, {"frequency_cm-1": 489, "symmetry": "B1 (∥ c)", "relative_intensity": 11, "raman_active": true, "kinetic_energy": "Li 64%, O 21%"}, {"frequency_cm-1": 499, "symmetry": "A", "relative_intensity": null, "raman_active": true, "kinetic_energy": "Li 44%, O 38%"}, {"frequency_cm-1": 517, "symmetry": "B2 (∥ b)", "relative_intensity": 0, "raman_active": true, "kinetic_energy": "Li 47%, O 35%"}, {"frequency_cm-1": 520, "symmetry": "B3 (∥ a)", "relative_intensity": 0, "raman_active": true, "kinetic_energy": "F 39%, O 39%"}, {"frequency_cm-1": 527, "symmetry": "B1 (∥ c)", "relative_intensity": 9, "raman_active": true, "kinetic_energy": "O 62%, Li 25%"}, {"frequency_cm-1": 533, "symmetry": "B1 (∥ c)", "relative_intensity": 0, "raman_active": true, "kinetic_energy": "F 45%, O 28%, Li 21%"}, {"frequency_cm-1": 538, "symmetry": "A", "relative_intensity": null, "raman_active": true, "kinetic_energy": "F 49%, O 32%"}, {"frequency_cm-1": 539, "symmetry": "B3 (∥ a)", "relative_intensity": 0, "raman_active": true, "kinetic_energy": "O 61%, Li 24%"}, {"frequency_cm-1": 540, "symmetry": "B2 (∥ b)", "relative_intensity": 0, "raman_active": true, "kinetic_energy": "F 61%, O 21%"}, {"frequency_cm-1": 541, "symmetry": "A", "relative_intensity": null, "raman_active": true, "kinetic_energy": "O 52%, F 20%, B 18%"}, {"frequency_cm-1": 549, "symmetry": "B2 (∥ b)", "relative_intensity": 9, "raman_active": true, "kinetic_energy": "O 48%, Li 29%, B 17%"}, {"frequency_cm-1": 566, "symmetry": "B3 (∥ a)", "relative_intensity": 0, "raman_active": true, "kinetic_energy": "O 45%, F 43%"}, {"frequency_cm-1": 566, "symmetry": "B1 (∥ c)", "relative_intensity": 1, "raman_active": true, "kinetic_energy": "O 46%, F 35%"}, {"frequency_cm-1": 569, "symmetry": "A", "relative_intensity": null, "raman_active": true, "kinetic_energy": "F 58%, O 28%"}, {"frequency_cm-1": 572, "symmetry": "B1 (∥ c)", "relative_intensity": 0, "raman_active": true, "kinetic_energy": "F 43%, O 38%, B 16%"}, {"frequency_cm-1": 575, "symmetry": "B2 (∥ b)", "relative_intensity": 0, "raman_active": true, "kinetic_energy": "F 51%, O 29%"}, {"frequency_cm-1": 580, "symmetry": "B3 (∥ a)", "relative_intensity": 0, "raman_active": true, "kinetic_energy": "F 39%, O 31%, B 17%"}, {"frequency_cm-1": 599, "symmetry": "B1 (∥ c)", "relative_intensity": 0, "raman_active": true, "kinetic_energy": "F 37%, O 28%, B 27%"}, {"frequency_cm-1": 601, "symmetry": "B3 (∥ a)", "relative_intensity": 2, "raman_active": true, "kinetic_energy": "F 33%, O 32%, B 28%"}, {"frequency_cm-1": 606, "symmetry": "A", "relative_intensity": null, "raman_active": true, "kinetic_energy": "F 54%, O 34%"}, {"frequency_cm-1": 610, "symmetry": "B2 (∥ b)", "relative_intensity": 0, "raman_active": true, "kinetic_energy": "F 53%, O 34%"}, {"frequency_cm-1": 675, "symmetry": "A", "relative_intensity": null, "raman_active": true, "kinetic_energy": "B 60%, O 33%"}, {"frequency_cm-1": 679, "symmetry": "B1 (∥ c)", "relative_intensity": 5, "raman_active": true, "kinetic_energy": "O 39%, B 38%, F 22%"}, {"frequency_cm-1": 679, "symmetry": "B3 (∥ a)", "relative_intensity": 2, "raman_active": true, "kinetic_energy": "B 42%, O 39%, F 19%"}, {"frequency_cm-1": 680, "symmetry": "B2 (∥ b)", "relative_intensity": 0, "raman_active": true, "kinetic_energy": "B 61%, O 31%"}, {"frequency_cm-1": 695, "symmetry": "B1 (∥ c)", "relative_intensity": 2, "raman_active": true, "kinetic_energy": "B 56%, O 29%"}, {"frequency_cm-1": 696, "symmetry": "B3 (∥ a)", "relative_intensity": 1, "raman_active": true, "kinetic_energy": "B 52%, O 30%, F 18%"}, {"frequency_cm-1": 719, "symmetry": "A", "relative_intensity": null, "raman_active": true, "kinetic_energy": "O 52%, B 41%"}, {"frequency_cm-1": 722, "symmetry": "B2 (∥ b)", "relative_intensity": 0, "raman_active": true, "kinetic_energy": "O 54%, B 38%"}, {"frequency_cm-1": 768, "symmetry": "A", "relative_intensity": null, "raman_active": true, "kinetic_energy": "O 94%"}, {"frequency_cm-1": 775, "symmetry": "B2 (∥ b)", "relative_intensity": 2, "raman_active": true, "kinetic_energy": "O 89%"}, {"frequency_cm-1": 776, "symmetry": "B1 (∥ c)", "relative_intensity": 2, "raman_active": true, "kinetic_energy": "O 85%"}, {"frequency_cm-1": 780, "symmetry": "B3 (∥ a)", "relative_intensity": 0, "raman_active": true, "kinetic_energy": "O 93%"}, {"frequency_cm-1": 800, "symmetry": "B1 (∥ c)", "relative_intensity": 0, "raman_active": true, "kinetic_energy": "O 57%, B 24%, F 19%"}, {"frequency_cm-1": 805, "symmetry": "B3 (∥ a)", "relative_intensity": 4, "raman_active": true, "kinetic_energy": "O 50%, B 26%, F 23%"}, {"frequency_cm-1": 817, "symmetry": "A", "relative_intensity": null, "raman_active": true, "kinetic_energy": "O 39%, F 32%, B 28%"}, {"frequency_cm-1": 831, "symmetry": "B2 (∥ b)", "relative_intensity": 6, "raman_active": true, "kinetic_energy": "O 44%, F 31%, B 25%"}, {"frequency_cm-1": 907, "symmetry": "A", "relative_intensity": null, "raman_active": true, "kinetic_energy": "B 67%, O 20%", "motion": "stretches B–F"}, {"frequency_cm-1": 912, "symmetry": "B3 (∥ a)", "relative_intensity": 23, "raman_active": true, "kinetic_energy": "B 65%, O 27%", "motion": "stretches B–F"}, {"frequency_cm-1": 912, "symmetry": "B2 (∥ b)", "relative_intensity": 0, "raman_active": true, "kinetic_energy": "B 57%, O 30%", "motion": "stretches B–F"}, {"frequency_cm-1": 915, "symmetry": "B1 (∥ c)", "relative_intensity": 4, "raman_active": true, "kinetic_energy": "B 57%, O 34%"}, {"frequency_cm-1": 928, "symmetry": "A", "relative_intensity": null, "raman_active": true, "kinetic_energy": "B 81%", "motion": "stretches B–F"}, {"frequency_cm-1": 929, "symmetry": "B3 (∥ a)", "relative_intensity": 46, "raman_active": true, "kinetic_energy": "B 81%", "motion": "stretches B–F"}, {"frequency_cm-1": 937, "symmetry": "B1 (∥ c)", "relative_intensity": 20, "raman_active": true, "kinetic_energy": "B 78%", "motion": "stretches B–F"}, {"frequency_cm-1": 943, "symmetry": "B2 (∥ b)", "relative_intensity": 1, "raman_active": true, "kinetic_energy": "B 81%", "motion": "stretches B–F"}, {"frequency_cm-1": 947, "symmetry": "B1 (∥ c)", "relative_intensity": 15, "raman_active": true, "kinetic_energy": "B 66%, O 21%", "motion": "stretches B–F"}, {"frequency_cm-1": 958, "symmetry": "B3 (∥ a)", "relative_intensity": 3, "raman_active": true, "kinetic_energy": "B 47%, O 42%"}, {"frequency_cm-1": 1010, "symmetry": "A", "relative_intensity": null, "raman_active": true, "kinetic_energy": "B 61%, O 38%", "motion": "stretches B–O"}, {"frequency_cm-1": 1016, "symmetry": "B2 (∥ b)", "relative_intensity": 19, "raman_active": true, "kinetic_energy": "B 69%, O 29%", "motion": "stretches B–O"}, {"frequency_cm-1": 1020, "symmetry": "B3 (∥ a)", "relative_intensity": 0, "raman_active": true, "kinetic_energy": "B 65%, O 34%", "motion": "stretches B–O"}, {"frequency_cm-1": 1023, "symmetry": "A", "relative_intensity": null, "raman_active": true, "kinetic_energy": "B 58%, O 40%", "motion": "stretches B–O"}, {"frequency_cm-1": 1025, "symmetry": "B2 (∥ b)", "relative_intensity": 100, "raman_active": true, "kinetic_energy": "B 61%, O 37%", "motion": "stretches B–O"}, {"frequency_cm-1": 1030, "symmetry": "A", "relative_intensity": null, "raman_active": true, "kinetic_energy": "O 51%, B 48%", "motion": "stretches B–O"}, {"frequency_cm-1": 1036, "symmetry": "B1 (∥ c)", "relative_intensity": 0, "raman_active": true, "kinetic_energy": "B 57%, O 41%", "motion": "stretches B–O"}, {"frequency_cm-1": 1040, "symmetry": "B2 (∥ b)", "relative_intensity": 0, "raman_active": true, "kinetic_energy": "O 58%, B 39%", "motion": "stretches B–O"}, {"frequency_cm-1": 1058, "symmetry": "B3 (∥ a)", "relative_intensity": 2, "raman_active": true, "kinetic_energy": "B 55%, O 44%", "motion": "stretches B–O"}, {"frequency_cm-1": 1067, "symmetry": "B1 (∥ c)", "relative_intensity": 60, "raman_active": true, "kinetic_energy": "O 49%, B 49%", "motion": "stretches B–O"}, {"frequency_cm-1": 1092, "symmetry": "A", "relative_intensity": null, "raman_active": true, "kinetic_energy": "B 60%, O 37%", "motion": "stretches B–O"}, {"frequency_cm-1": 1110, "symmetry": "B1 (∥ c)", "relative_intensity": 2, "raman_active": true, "kinetic_energy": "B 83%", "motion": "stretches B–O"}, {"frequency_cm-1": 1110, "symmetry": "B2 (∥ b)", "relative_intensity": 7, "raman_active": true, "kinetic_energy": "B 71%, O 24%", "motion": "stretches B–O"}, {"frequency_cm-1": 1144, "symmetry": "B3 (∥ a)", "relative_intensity": 1, "raman_active": true, "kinetic_energy": "B 79%, O 18%", "motion": "stretches B–O"}, {"frequency_cm-1": 1201, "symmetry": "A", "relative_intensity": null, "raman_active": true, "kinetic_energy": "B 60%, O 38%", "motion": "stretches B–O"}, {"frequency_cm-1": 1218, "symmetry": "B2 (∥ b)", "relative_intensity": 4, "raman_active": true, "kinetic_energy": "B 56%, O 42%", "motion": "stretches B–O"}, {"frequency_cm-1": 1225, "symmetry": "B1 (∥ c)", "relative_intensity": 7, "raman_active": true, "kinetic_energy": "B 51%, O 48%", "motion": "stretches B–O"}, {"frequency_cm-1": 1238, "symmetry": "B3 (∥ a)", "relative_intensity": 0, "raman_active": true, "kinetic_energy": "B 54%, O 45%", "motion": "stretches B–O"}, {"frequency_cm-1": 1352, "symmetry": "A", "relative_intensity": null, "raman_active": true, "kinetic_energy": "B 75%, O 24%", "motion": "stretches B–O"}, {"frequency_cm-1": 1357, "symmetry": "B2 (∥ b)", "relative_intensity": 59, "raman_active": true, "kinetic_energy": "B 75%, O 25%", "motion": "stretches B–O"}, {"frequency_cm-1": 1382, "symmetry": "B1 (∥ c)", "relative_intensity": 43, "raman_active": true, "kinetic_energy": "B 73%, O 26%", "motion": "stretches B–O"}, {"frequency_cm-1": 1412, "symmetry": "B2 (∥ b)", "relative_intensity": 0, "raman_active": true, "kinetic_energy": "B 72%, O 28%", "motion": "stretches B–O"}, {"frequency_cm-1": 1414, "symmetry": "A", "relative_intensity": null, "raman_active": true, "kinetic_energy": "B 71%, O 28%", "motion": "stretches B–O"}, {"frequency_cm-1": 1434, "symmetry": "B3 (∥ a)", "relative_intensity": 3, "raman_active": true, "kinetic_energy": "B 71%, O 28%", "motion": "stretches B–O"}, {"frequency_cm-1": 1458, "symmetry": "B1 (∥ c)", "relative_intensity": 11, "raman_active": true, "kinetic_energy": "B 69%, O 30%", "motion": "stretches B–O"}, {"frequency_cm-1": 1492, "symmetry": "B3 (∥ a)", "relative_intensity": 0, "raman_active": true, "kinetic_energy": "B 68%, O 31%", "motion": "stretches B–O"}]}, "ground_state": {"method": "r²SCAN", "program": "dft", "energy_above_hull_meV_per_atom": 0, "magnetic_order": "none"}, "notes_on_the_results": {"notes": ["The Born charges, as means over directions and each element's atoms, are 1.06 for Li, 2.22 for B, −1.48 for O and −0.96 for F. A line's dipole needn't follow from the mean Born charges, since their principal values run from 0.68 to 3.01 for B, from −2.69 to −0.64 for O and from −1.62 to −0.62 for F."]}, "run_times": {"this_property": ["r²SCAN DFPT Γ-point phonons, permittivity and Born charges with their ground state (48 atoms, 24 k-points, further k-points of its own for the field's response): 1.9 min on 16 vCPUs (AMD EPYC)."]}}